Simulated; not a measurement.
{"formula": "La2NS", "space_group": "R-3m", "property": "electric field gradients and quadrupole couplings", "method": {"name": "r²SCAN", "program": "dft", "known_error": "In our tests on 74 crystals, 83 quadrupole couplings of various elements lay typically 10% from the measured ones, and within 25% four times in five, though small ones can be far off."}, "notes": ["The gradients are for atoms at rest. Vzz is the tensor's principal value of largest size. A coupling is the size of eQVzz/h, for the isotope's tabulated quadrupole moment Q (Stone, IAEA, INDC(NDS)-0833, 2021)."], "caution": "Some of these results are doubtful; see the notes after them.", "values": {"sites": {"La": {"Vzz_1e21_V_per_m2": 0.11, "asymmetry": 0.0, "isotope": "139La", "quadrupole_coupling_size_MHz": 0.539, "highest_NQR_line_MHz": 0.115}, "N": {"Vzz_1e21_V_per_m2": 0.29, "asymmetry": 0.0, "Vzz_axis": "along c", "isotope": "14N", "quadrupole_coupling_size_MHz": 0.145, "highest_NQR_line_MHz": 0.109}, "S": {"Vzz_1e21_V_per_m2": 0.69, "asymmetry": 0.0, "isotope": "33S", "quadrupole_coupling_size_MHz": 1.16, "highest_NQR_line_MHz": 0.578}}}, "structure": {"cell": {"a": 3.89, "c": 20.011}, "sites": [["La", "6c", 0, 0, 0.2624], ["N", "3a", 0, 0, 0], ["S", "3b", 0, 0, 0.5]], "relaxed_in": "r²SCAN", "starting_structure": "a calculated one from the Alexandria database"}, "ground_state": {"method": "r²SCAN", "program": "dft", "energy_above_hull_meV_per_atom": 5, "magnetic_order": "none"}, "notes_on_the_results": {"notes": ["By Löwdin's projections, N's p orbital along the axis of Vzz holds 1.38 electrons, and the two across it 1.38 each on average. These counts move charge from anions to cations, so they compare only between sites with like neighbours, and to about 0.03 electron. In our tests an imbalance of under 0.2 electron followed the gradient poorly.", "At La and S, a coarser mesh of k-points may change the gradient by up to a quarter, or by 0.04 × 10²¹ V/m² where it is small."]}, "run_times": {"this_property": ["r²SCAN single point with electric field gradients (4 atoms, 13,500 k-points): 18 s on 16 vCPUs (AMD EPYC).", "r²SCAN single point with electric field gradients (4 atoms, 4,624 k-points): 25 s on 4 vCPUs (AMD EPYC).", "r²SCAN single point (4 atoms, 2,916 k-points): 20 s on 4 vCPUs (AMD EPYC).", "Together these used 7.8 vCPU-minutes."]}}